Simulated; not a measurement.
{"material": "amorphous Hf₀.₅Zr₀.₅O₁.₂₂N₀.₅₂ on GaN", "family": "amorphous insulators on GaN and silicon carbide", "design": {"channel": "GaN", "host": "Hf", "guest": "Zr", "share": 0.5, "nitrogen": 0.3}, "what": "one cell of amorphous Hf₀.₅Zr₀.₅O₁.₂₂N₀.₅₂", "formula": "Hf19Zr19N20O46", "method": "Quenched from the melt with the learned potential PET-MAD, which also gave the vibrations, and relaxed with its cell in r²SCAN (our DFT code). The gap with vibrations is from one snapshot, so its difference from the gap at rest is noisy. A gap is at Γ. It passes over one filled level for every 20 anions, and up to as many empty ones that are spread over fewer than ten atoms. The optical permittivity is from r²SCAN in VASP.", "check_against_measurements": {"summary": "Barriers for holes were compared with 18 photoemission values from three groups, mostly of simple oxides on GaN. A change of insulator within one group's values was 0.63 eV off, against 1.03 eV for predicting no change, but among the metal oxides alone it was hardly better than predicting no change. Barriers for electrons failed the same check (1.6 eV off, no better than no change), and oxynitrides, the interface's own dipole and the other properties are unchecked.", "properties": {"barrier for holes": {"bar": "missed, with an error in a change of 0.63 eV, where 0.5 was allowed and predicting no change gives 1.03", "least_change_taken_as_resolved": "0.65 eV"}}, "failed": {"barrier for electrons": "an error in a change of 1.63 eV, against a bar of 0.50 and 1.60 for predicting no change"}}, "known_limit": "Against 12 measured cases on GaN and SiC, ten of this method's conduction edges were within about 0.8 eV, as often high as low. MgO's was about 3 eV too low, and that of an oxide of Al and Ti 1.5 eV too high. So a change in the barrier for electrons between insulators was no better than predicting none.", "caveats": ["By our own rule, a cell is partly crystallised if its cations' strongest Bragg peak is over half a perfect crystal's. Glassy ones have 0.15 to 0.4 of it, and some lie between.", "The hybrid's gaps of these glasses can miss those of real films by about 2 eV either way. Silica's is 9.9 eV against a measured 8.9 (Afanas'ev and Stesmans, 2000), and MgO's barriers on GaN are 2.3 eV for holes and 0.1 for electrons, against a measured 1.2 and 2.8 (Supardan and colleagues, 2019)."], "quench_ps": 13.8, "partly_crystallised": false, "density_g_cm3": 7.384, "optical_permittivity_zz": 5.441, "gap_ev": {"r2scan": 2.841, "hse06": 3.646, "dielectric_dependent_pbe0": 3.874, "dielectric_dependent_pbe0_with_vibrations": 3.624}, "cations": {"Hf": {"anions_around": 6.105, "median_bond_angstrom": 2.13}, "Zr": {"anions_around": 6.105, "median_bond_angstrom": 2.142}}, "largest_force_left_ev_angstrom": 0.033, "structure_from_learned_potential": {"lattice_angstrom": [[11.1, 0.0, 0.0], [0.0, 11.1, 0.0], [0.0, 0.0, 11.1]], "sites_fractional": [["Hf", 0.35, 0.0422, 0.1879], ["O", 0.3643, 0.8361, 0.8634], ["O", 0.1541, 0.7891, 0.7845], ["Hf", 0.8483, 0.0951, 0.2689], ["Zr", 0.2761, 0.922, 0.717], ["N", 0.6437, 0.4651, 0.9628], ["N", 0.2782, 0.9389, 0.534], ["Zr", 0.6945, 0.0134, 0.5158], ["N", 0.67, 0.0672, 0.3368], ["O", 0.3281, 0.1243, 0.3564], ["O", 0.8856, 0.9413, 0.1867], ["O", 0.761, 0.8499, 0.6211], ["O", 0.2915, 0.3325, 0.5655], ["N", 0.6328, 0.2075, 0.889], ["Zr", 0.4164, 0.4823, 0.5436], ["Hf", 0.9963, 0.9635, 0.8725], ["Zr", 0.2407, 0.4642, 0.889], ["O", 0.7284, 0.1109, 0.6748], ["Hf", 0.471, 0.6878, 0.8002], ["Zr", 0.8365, 0.4152, 0.5731], ["O", 0.1764, 0.0146, 0.8815], ["Hf", 0.6047, 0.1554, 0.0635], ["Zr", 0.8138, 0.2231, 0.8135], ["O", 0.2424, 0.373, 0.2952], ["N", 0.5755, 0.9292, 0.8061], ["O", 0.1994, 0.4488, 0.0647], ["O", 0.3883, 0.3476, 0.9396], ["Zr", 0.8123, 0.613, 0.2908], ["N", 0.4343, 0.0742, 0.0153], ["O", 0.8707, 0.7022, 0.8503], ["O", 0.9313, 0.1249, 0.8971], ["O", 0.637, 0.9735, 0.0904], ["Hf", 0.8439, 0.7738, 0.0507], ["Hf", 0.5039, 0.903, 0.9718], ["N", 0.8766, 0.0147, 0.4593], ["Zr", 0.3395, 0.3573, 0.1506], ["N", 0.0109, 0.3766, 0.4981], ["N", 0.0098, 0.1775, 0.3279], ["Zr", 0.1413, 0.6572, 0.4242], ["Hf", 0.5434, 0.3699, 0.8214], ["O", 0.2573, 0.5513, 0.5013], ["Hf", 0.7217, 0.8266, 0.8003], ["Hf", 0.2879, 0.1575, 0.9169], ["Zr", 0.0364, 0.6447, 0.7522], ["Zr", 0.4196, 0.2095, 0.5129], ["O", 0.9758, 0.9172, 0.7013], ["Hf", 0.6089, 0.5919, 0.0908], ["N", 0.7014, 0.4688, 0.2256], ["N", 0.4471, 0.8946, 0.278], ["Zr", 0.9385, 0.8566, 0.5329], ["Zr", 0.6457, 0.3118, 0.3173], ["Hf", 0.0587, 0.8604, 0.1976], ["Zr", 0.0451, 0.568, 0.1133], ["N", 0.8555, 0.5815, 0.0493], ["O", 0.8948, 0.5404, 0.6944], ["O", 0.1895, 0.2867, 0.8253], ["O", 0.4076, 0.7828, 0.6544], ["N", 0.6016, 0.7293, 0.9512], ["N", 0.7006, 0.7299, 0.1973], ["O", 0.1017, 0.606, 0.9329], ["O", 0.2617, 0.1995, 0.1023], ["O", 0.0358, 0.5494, 0.3183], ["N", 0.7591, 0.2235, 0.1575], ["O", 0.0485, 0.6992, 0.5742], ["N", 0.1202, 0.1424, 0.5665], ["O", 0.5146, 0.05, 0.56], ["O", 0.4476, 0.5157, 0.7291], ["Zr", 0.6277, 0.8991, 0.2614], ["N", 0.4928, 0.2706, 0.6772], ["O", 0.7126, 0.3997, 0.7281], ["Zr", 0.2109, 0.7674, 0.9636], ["O", 0.8189, 0.9117, 0.9254], ["O", 0.7468, 0.5358, 0.4675], ["O", 0.8303, 0.7388, 0.4322], ["O", 0.1862, 0.9856, 0.2253], ["O", 0.3047, 0.7352, 0.382], ["O", 0.3629, 0.0777, 0.7644], ["O", 0.9442, 0.7158, 0.2043], ["O", 0.6529, 0.6617, 0.7207], ["O", 0.9238, 0.2704, 0.6755], ["O", 0.6112, 0.8488, 0.4529], ["O", 0.4406, 0.5692, 0.1605], ["Hf", 0.8105, 0.3903, 0.0858], ["Hf", 0.9498, 0.1787, 0.5081], ["O", 0.0732, 0.8542, 0.393], ["N", 0.5028, 0.3508, 0.4315], ["O", 0.3426, 0.8544, 0.0765], ["N", 0.1794, 0.7039, 0.165], ["Hf", 0.679, 0.6929, 0.5373], ["O", 0.7799, 0.2762, 0.4487], ["Hf", 0.4207, 0.8357, 0.4771], ["Hf", 0.7821, 0.5327, 0.8526], ["Zr", 0.1745, 0.0377, 0.4204], ["Hf", 0.0675, 0.3555, 0.322], ["N", 0.0357, 0.8411, 0.0129], ["O", 0.5052, 0.2608, 0.1806], ["O", 0.339, 0.6197, 0.9136], ["O", 0.8693, 0.3771, 0.9083], ["Hf", 0.551, 0.1056, 0.7438], ["O", 0.5102, 0.64, 0.4921], ["O", 0.1431, 0.4974, 0.7313], ["Zr", 0.3562, 0.7269, 0.209], ["Zr", 0.1323, 0.3172, 0.6446], ["O", 0.9764, 0.396, 0.1635]]}, "structure_after_r2scan": {"lattice_angstrom": [[11.103, 0.179, 0.02], [0.179, 11.176, -0.025], [0.02, -0.025, 11.132]], "sites_fractional": [["Hf", 0.3406, 0.0306, 0.1867], ["O", 0.3843, 0.8233, 0.8718], ["O", 0.1659, 0.79, 0.7828], ["Hf", 0.8453, 0.0923, 0.2708], ["Zr", 0.2979, 0.9112, 0.723], ["N", 0.6023, 0.5216, 0.9197], ["N", 0.2806, 0.9273, 0.5408], ["Zr", 0.6922, 0.0116, 0.517], ["N", 0.6693, 0.0651, 0.3405], ["O", 0.3249, 0.1144, 0.3584], ["O", 0.8834, 0.9397, 0.1876], ["O", 0.7538, 0.8518, 0.6119], ["O", 0.2861, 0.3303, 0.5617], ["N", 0.6291, 0.2176, 0.8893], ["Zr", 0.4148, 0.4786, 0.5427], ["Hf", 0.0014, 0.9594, 0.8701], ["Zr", 0.238, 0.4676, 0.8846], ["O", 0.7306, 0.1155, 0.6725], ["Hf", 0.4894, 0.669, 0.8169], ["Zr", 0.8365, 0.4205, 0.5745], ["O", 0.1817, 0.0126, 0.8755], ["Hf", 0.6009, 0.159, 0.0623], ["Zr", 0.8102, 0.2249, 0.8088], ["O", 0.2416, 0.3657, 0.2926], ["N", 0.593, 0.943, 0.8124], ["O", 0.1996, 0.451, 0.0618], ["O", 0.3855, 0.3462, 0.9373], ["Zr", 0.8176, 0.6127, 0.29], ["N", 0.4361, 0.0764, 0.0208], ["O", 0.8687, 0.6982, 0.8631], ["O", 0.9333, 0.1237, 0.8843], ["O", 0.639, 0.9793, 0.0984], ["Hf", 0.8271, 0.7763, 0.0508], ["Hf", 0.5162, 0.9074, 0.9688], ["N", 0.8781, 0.0138, 0.4656], ["Zr", 0.3326, 0.3456, 0.1435], ["N", 0.0096, 0.3789, 0.5], ["N", 0.0013, 0.1799, 0.3301], ["Zr", 0.1394, 0.653, 0.4212], ["Hf", 0.5363, 0.3741, 0.8169], ["O", 0.2555, 0.5477, 0.499], ["Hf", 0.7404, 0.8354, 0.7959], ["Hf", 0.2848, 0.1548, 0.9126], ["Zr", 0.0307, 0.6559, 0.7538], ["Zr", 0.4169, 0.2101, 0.506], ["O", 0.95, 0.8713, 0.7188], ["Hf", 0.6189, 0.5953, 0.092], ["N", 0.7055, 0.4675, 0.2207], ["N", 0.4423, 0.8911, 0.2803], ["Zr", 0.9349, 0.8486, 0.5308], ["Zr", 0.6464, 0.3174, 0.3166], ["Hf", 0.0558, 0.8582, 0.1939], ["Zr", 0.0485, 0.5689, 0.1109], ["N", 0.8441, 0.573, 0.0543], ["O", 0.8909, 0.5494, 0.6946], ["O", 0.1893, 0.2879, 0.8238], ["O", 0.4304, 0.7818, 0.6604], ["N", 0.6343, 0.7521, 0.966], ["N", 0.7001, 0.7313, 0.2048], ["O", 0.0981, 0.6099, 0.9315], ["O", 0.2541, 0.1943, 0.0984], ["O", 0.0292, 0.548, 0.3159], ["N", 0.7577, 0.2224, 0.1612], ["O", 0.0496, 0.6951, 0.5726], ["N", 0.1181, 0.1409, 0.5656], ["O", 0.5164, 0.0573, 0.5637], ["O", 0.4406, 0.5189, 0.7231], ["Zr", 0.6237, 0.8996, 0.2641], ["N", 0.4872, 0.276, 0.673], ["O", 0.7137, 0.3997, 0.7264], ["Zr", 0.2173, 0.7671, 0.963], ["O", 0.8278, 0.9166, 0.9296], ["O", 0.7476, 0.5389, 0.4639], ["O", 0.8323, 0.7368, 0.4321], ["O", 0.1762, 0.9845, 0.232], ["O", 0.3027, 0.7285, 0.381], ["O", 0.3711, 0.0735, 0.7695], ["O", 0.9413, 0.7157, 0.1937], ["O", 0.662, 0.6683, 0.7215], ["O", 0.9249, 0.2748, 0.6756], ["O", 0.606, 0.8463, 0.4516], ["O", 0.4529, 0.5867, 0.1584], ["Hf", 0.8292, 0.3805, 0.0957], ["Hf", 0.9453, 0.1781, 0.5092], ["O", 0.0714, 0.8471, 0.3935], ["N", 0.4986, 0.3487, 0.4264], ["O", 0.334, 0.8631, 0.0795], ["N", 0.1785, 0.6999, 0.162], ["Hf", 0.6762, 0.6931, 0.5381], ["O", 0.7773, 0.283, 0.4509], ["Hf", 0.4204, 0.8194, 0.4788], ["Hf", 0.7768, 0.5359, 0.8518], ["Zr", 0.1764, 0.0275, 0.4277], ["Hf", 0.0682, 0.3517, 0.3267], ["N", 0.0468, 0.8499, 0.0109], ["O", 0.5085, 0.2755, 0.1749], ["O", 0.3383, 0.6147, 0.9157], ["O", 0.8486, 0.3736, 0.9156], ["Hf", 0.5523, 0.1122, 0.7418], ["O", 0.5101, 0.6348, 0.4924], ["O", 0.1374, 0.5007, 0.7312], ["Zr", 0.3547, 0.7308, 0.2088], ["Zr", 0.1288, 0.3178, 0.6443], ["O", 0.9905, 0.3908, 0.161]]}, "run_times": ["r²SCAN and HSE06 on the channel's crystal in our DFT code (4 atoms): 11 s on 16 vCPUs (Intel Xeon).", "melt, quench and vibrations of the glass with PET-MAD, 6 runs (104 atoms): 1,840 to 3,046 s each on 4 vCPUs (AMD EPYC).", "r²SCAN relaxation of the glass in our DFT code, 6 runs (104 atoms): 248 to 1,018 s each on 16 vCPUs (Intel Xeon).", "levels of the glass in our DFT code, once with HSE06 and twice with dielectric-dependent PBE0, 6 runs (104 atoms): 419 to 1,537 s each on 16 vCPUs (Intel Xeon).", "melt and quench of the insulator on the channel with PET-MAD, 10 runs (285 atoms): 787 to 1,950 s each on 16 vCPUs (AMD EPYC).", "r²SCAN relaxation of the stack in our DFT code, 10 runs (375 atoms): 430 to 2,099 s each on 16 vCPUs (Intel Xeon)."]}